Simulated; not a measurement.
{"formula": "ZnO", "space_group": "P6_3mc", "property": "the gap and the moments in a hybrid functional", "method": {"name": "a hybrid functional, starting from the crystal as relaxed in r²SCAN", "program": "dft", "settings": {"hybrid": "B3LYP"}, "run_in": "B3LYP", "as_run": ["The DFT code calculated the crystal as relaxed in r²SCAN, with no atom moved, in B3LYP, which has 20% exact exchange at every range, with parameters fitted to molecules."], "in_general": "Bands and any moments are made self-consistent in the hybrid from the ground state's magnetic order, with atoms held and without spin–orbit coupling. The less a crystal screens, the more exact exchange it needs. In our tests against 125 nonmagnetic solids' measured gaps, HSE06 was mostly nearer where PBE0 gave under 5 eV, which averaged 0.5 too wide. PBE0 was nearer above. Beyond 6.5 eV both fell short. The DFT code gives the levels and the moments, and our own scripts find the band edges among them."}, "notes": ["The DFT code calculated the crystal as relaxed in r²SCAN, with no atom moved, in B3LYP, which has 20% exact exchange at every range, with parameters fitted to molecules."], "values": {"band_gap_by_B3LYP_in_eV": 2.88}, "structure": {"cell": {"a": 3.236, "c": 5.21}, "sites": [["Zn", "2b", "1/3", "2/3", 0], ["O", "2b", "1/3", "2/3", 0.3798]], "relaxed_in": "r²SCAN", "starting_structure": "a measured one from the Crystallography Open Database"}, "notes_on_the_results": {"notes": ["Band gap (B3LYP): 2.88 eV, direct, at Γ. r²SCAN's own gap is 1.24 eV, and direct."]}, "run_times": {"this_calculation": ["B3LYP single point with band energies (4 atoms, 405 k-points, bands at 1 k-point): 12 s on 16 vCPUs (Intel Xeon)."]}}